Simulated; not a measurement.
{"formula": "CaCN2", "space_group": "R-3m", "property": "electronic permittivity and Born charges", "method": {"name": "HSE06 perturbation theory, with the ions held, on the structure from r²SCAN", "program": "dft", "known_error": "In our tests of HSE06 on 19 crystals without moments, the electronic permittivity was typically 2% from the measured one, and at worst 35% too low."}, "notes": ["The indices and the reflectance, at normal incidence, hold well below the gap and above the vibrations, and the polarisability is by Clausius and Mossotti's relation. A single permittivity is a mean over directions, and the single index and the reflectance follow from the mean electronic permittivity. The principal indices are listed lowest first, and the birefringence is their spread.", "Tensors have x along a and y in the plane of a and b, and a Born tensor is that of the atom at its site's listed position, with a row for each direction of the field.", "The structure's stability wasn't tested in HSE06.", "The remaining notes are on the crystal's structure and ground state.", "The gap in r²SCAN is typically 20 to 30% too narrow, by our tests."], "values": {"electronic_permittivity": 3.11, "refractive_index": 1.76, "principal_refractive_indices": [1.596, 1.596, 2.057], "birefringence": 0.461, "reflectance_below_the_gap": 0.076, "electronic_polarisability_Å3_per_formula_unit": 5.71, "electronic_permittivity_tensor": [[2.55, 0, 0], [0, 2.55, 0], [0, 0, 4.23]], "born_charges_e": [{"site": "Ca", "mean": 2.51, "tensor": [[2.34, 0, 0], [0, 2.34, 0], [0, 0, 2.84]]}, {"site": "C", "mean": 1.55, "tensor": [[-0.04, 0, 0], [0, -0.04, 0], [0, 0, 4.71]]}, {"site": "N", "mean": -2.03, "tensor": [[-1.15, 0, 0], [0, -1.15, 0], [0, 0, -3.77]]}]}, "structure": {"cell": {"a": 3.683, "c": 14.795}, "sites": [["Ca", "3a", 0, 0, 0], ["C", "3b", 0, 0, 0.5], ["N", "6c", 0, 0, 0.417]], "relaxed_in": "r²SCAN", "starting_structure": "a measured one from the Crystallography Open Database"}, "ground_state": {"method": "r²SCAN", "program": "dft", "energy_above_hull_meV_per_atom": 0, "magnetic_order": "none"}, "run_times": {"this_property": ["HSE06 single point (4 atoms, 49 k-points): 5 s on 16 vCPUs (Intel Xeon).", "HSE06 DFPT permittivity and Born charges with their ground state (4 atoms, 49 k-points, 128-point k-mesh for the field's response in a reduced basis, 4×4×4 k-mesh for the exact exchange in that response): 3.7 min on 16 vCPUs (Intel Xeon).", "Together these used 61 vCPU-minutes."]}}